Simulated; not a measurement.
{"formula": "Na3B3O4(OH)4", "space_group": "Cc", "property": "large polarons", "method": {"name": "r²SCAN, by Fröhlich's model and Feynman's solution of it, from the band masses, the Born charges and the vibrations at Γ", "program": "dft", "known_error": "In our tests on six simple semiconductors and halides, the electrons' coupling lay within 20% of the value that follows from measurements in five (listed by Devreese, arXiv:cond-mat/0004497) and was half of it in CuCl (whose measured phonon we took from memory), and holes, edges of d or f bands and compounds of Pb, Bi or Po weren't tested."}, "notes": ["Masses are in electron masses, at the polar phonons' energy from each band edge, and α is the Fröhlich coupling. The model leaves out short-range forces, which can trap a carrier whatever its α.", "Here k is in the reciprocal vectors of the cell that is given.", "The remaining notes are on the crystal's structure and ground state.", "The gap in r²SCAN is typically 20 to 30% too narrow, by our tests."], "caution": "Some of these results are doubtful; see the notes after them.", "structure": {"cell": {"a": 12.804, "b": 7.696, "c": 6.932, "beta": 98.44}, "sites": [["Na", "4a", 0, 0.0122, 0], ["Na", "4a", 0.09, 0.4079, 0.4232], ["Na", "4a", 0.3447, 0.0905, 0.5342], ["H", "4a", 0.0459, 0.2728, 0.8571], ["H", "4a", 0.1473, 0.0405, 0.3159], ["H", "4a", 0.206, 0.2256, 0.8372], ["H", "4a", 0.3812, 0.2492, 0.8915], ["B", "4a", 0.1977, 0.2181, 0.1355], ["B", "4a", 0.2868, 0.4874, 0.6909], ["B", "4a", 0.3973, 0.2387, 0.1906], ["O", "4a", 0.1187, 0.1465, 0.2502], ["O", "4a", 0.1616, 0.1682, 0.9273], ["O", "4a", 0.1956, 0.4109, 0.1528], ["O", "4a", 0.2811, 0.3139, 0.7], ["O", "4a", 0.3003, 0.1469, 0.2062], ["O", "4a", 0.3846, 0.4294, 0.2186], ["O", "4a", 0.4352, 0.2119, 1.0004], ["O", "4a", 0.4769, 0.1684, 0.3455]], "relaxed_in": "r²SCAN", "starting_structure": "a measured one from the Crystallography Open Database"}, "values": {"electron_frohlich_coupling": 3.7, "electron_polaron_binding_meV": 217, "electron_polaron_mass_m_e": 1.3, "hole_frohlich_coupling": 15.4, "hole_polaron_binding_meV": null, "hole_polaron_mass_m_e": null, "mean_longitudinal_polar_phonon_meV": 56}, "ground_state": {"method": "r²SCAN", "program": "dft", "energy_above_hull_meV_per_atom": 1, "magnetic_order": "none"}, "notes_on_the_results": {"notes": ["ε∞ is 2.30 and ε₀ is 6.66, and 1/ε∞ − 1/ε₀, as a mean over directions, is 0.284. The longitudinal polar modes that screen most lie between 14 and 177 meV. One mean stands for them only roughly.", "Electrons, at Γ: the conductivity mass is 0.55, and α uses ⟨√m⟩² = 0.55. Summed over the polar modes, α is 3.70, and with a mean phonon of 56 meV the length √(ħ/2mω) is 11.1 Å. The polaron is bound by 217 meV, and its mass is 1.3.", "Holes, at a point near k = (0, 0.39, 0): the conductivity mass is 7.5, and α uses ⟨√m⟩² = 9.5. Summed over the polar modes, α is 15.38, and with a mean phonon of 56 meV the length √(ħ/2mω) is 2.7 Å. The polaron is bound by 1550 meV, and its mass is 18000. With the band's anisotropy, the coupling is taken to add to the polaron's mass as α = 19.33 would in a round band. By direction and band, the masses run from about 4.4 to 27 or more, so one mass stands for them only roughly. The polaron's binding and mass count as no value, since so strongly coupled a carrier may well trap itself and hop, which a large polaron's model doesn't describe. At Γ the valence bands are within 0.04 eV of this edge, which a parabola with that conductivity mass wouldn't be, so the holes' values are rough."]}, "run_times": {"this_property": ["r²SCAN DFPT Γ-point phonons, permittivity and Born charges with their ground state (36 atoms, 30 k-points, further k-points of its own for the field's response): 2.3 min on 16 vCPUs (Intel Xeon).", "r²SCAN single point with band energies, 2 runs (36 atoms, 30 k-points): 20 s (bands at 105 k-points) and 77 s (bands at 196 k-points) on 16 vCPUs.", "Together these used 63 vCPU-minutes."]}}